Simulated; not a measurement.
{"formula": "Au2In2Sn", "space_group": "Cmcm", "property": "Mössbauer parameters", "of": {"nucleus": "119Sn"}, "method": {"name": "r²SCAN", "program": "dft", "known_error": "In our tests its isomer shifts missed 27 measured ones by 0.12 mm/s on average, and its splittings were typically a quarter off, and too large for tin(II)."}, "notes": ["The parameters are for atoms at rest. Velocities are for the γ ray of 23.87 keV. The splitting has the sign of eQVzz, for the excited level's tabulated quadrupole moment Q of −132 mb (Stone, IAEA, INDC(NDS)-0833, 2021).", "The isomer shift is against CaSnO₃ or SnO₂, from the density at the nucleus by a straight line that is fitted to the measured shifts of 27 sites. How well it ranks similar crystals hasn't been tested.", "Spin–orbit coupling is left out, which can move the gradients at and beside Au, In and Sn. In our tests it moved some heavy elements' by next to nothing, and Bi's in Bi₂Se₃ by over half."], "values": {"sites": {"Sn": {"isomer_shift_mm_per_s": 2.46, "quadrupole_splitting_mm_per_s": -0.21, "Vzz_1e21_V_per_m2": 2.39, "asymmetry": 0.46, "Vzz_axis": "along c"}}}, "structure": {"cell": {"a": 4.742, "b": 21.569, "c": 4.761}, "sites": [["Au", "4c", 0, 0.0348, 0.25], ["Au", "4c", 0, 0.3233, 0.25], ["In", "4c", 0, 0.7497, 0.25], ["In", "4c", 0, 0.8992, 0.25], ["Sn", "4c", 0, 0.5998, 0.25]], "relaxed_in": "r²SCAN", "starting_structure": "a calculated one from the Alexandria database"}, "ground_state": {"method": "r²SCAN", "program": "dft", "energy_above_hull_meV_per_atom": 32, "magnetic_order": "none"}, "notes_on_the_results": {"notes": ["At Sn, a coarser mesh of k-points changes the quadrupole splitting by 0.03 mm/s.", "By Löwdin's projections, Sn's valence shell holds 1.60 s and 2.52 p electrons, of which the p orbital along the axis of Vzz holds 0.83 electrons, and the two across it 0.85 each on average. These counts move charge from anions to cations, so they compare only between sites with like neighbours, and to about 0.03 electron. In our tests an imbalance of under 0.2 electron followed the gradient poorly. In a few test crystals an s electron was worth about +3.6 mm/s of shift, and a p electron −0.4.", "The remaining notes are on the crystal's structure and ground state.", "The crystal's relaxation began in space group P2_1/m with 10 atoms in the primitive cell, and ended within 0.03 Å of the higher symmetry of space group Cmcm."]}, "run_times": {"this_property": ["r²SCAN single point with electric field gradients, 2 runs (10 atoms): 22 s (770 k-points) and 40 s (1,680 k-points) on 16 vCPUs (AMD EPYC).", "r²SCAN single point (10 atoms, 396 k-points): 20 s on 16 vCPUs (AMD EPYC).", "Together these used 22 vCPU-minutes."]}}